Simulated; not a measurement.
{"formula": "ThTe3", "space_group": "P2_1/m", "property": "band gap", "method": {"name": "HSE06, without phonons or spin–orbit coupling, but for the values that name the coupling", "program": "dft", "known_error": "In our tests on 150 semiconductors to which it gave 1 to 4 eV, HSE06 missed the measured gap by 0.3 eV on average, and was up to about 1 eV too narrow in ionic ones."}, "notes": ["HSE06's band edges were sought on its k-mesh, at points where the ground state's bands lie at or near their edges, and where its own levels pointed to a narrower gap. So a place that symmetry doesn't fix is usually taken from those bands, and is only rough.", "The change that spin–orbit coupling makes to the gap is from HSE06 made self-consistent with it.", "In our tests on 16 gaps under 4 eV, HSE06 with the coupling was 0.2 eV narrower than measured on average, and it can be 1 eV narrower in an ionic crystal.", "Coordinates of k are in the reciprocal axes of the conventional cell."], "values": {"band_gap_eV": 1.0, "gap_type": "indirect", "valence_top_at": "near k = (0.29, 0, −0.08)", "conduction_bottom_at": "zone-boundary point k = (0.5, 0, 0)", "least_direct_gap_eV": 1.11, "least_direct_gap_at": "zone-boundary point k = (0.5, 0, 0)", "band_gap_with_spin_orbit_eV": 0.78, "least_direct_gap_with_spin_orbit_eV": 0.91}, "structure": {"cell": {"a": 6.216, "b": 4.414, "c": 10.506, "beta": 97.71}, "sites": [["Th", "2e", 0.2148, 0.25, 0.341], ["Te", "2e", 0.0549, 0.25, 0.8314], ["Te", "2e", 0.6137, 0.25, 0.8437], ["Te", "2e", 0.7351, 0.25, 0.4367]], "relaxed_in": "r²SCAN+rVV10", "starting_structure": "a calculated one from the Materials Project"}, "ground_state": {"method": "r²SCAN+rVV10", "program": "dft", "energy_above_hull_meV_per_atom": 0, "band_gap_eV": 0.67, "band_gap_with_spin_orbit_eV": 0.5, "magnetic_order": "none"}, "notes_on_the_results": {"notes": ["At their nearest, the two edges' k-points lie 0.23 Å⁻¹ apart."]}, "run_times": {"this_property": ["HSE06 single point with band energies, 2 runs (8 atoms): 15 s (18 k-points, bands at 2 k-points) and 50 s (72 k-points, bands at 6 k-points) on 16 vCPUs (AMD EPYC).", "HSE06+SOC single point with band energies (8 atoms, 18 k-points, bands at 2 k-points): 1.9 min on 16 vCPUs (AMD EPYC).", "Together these used 47 vCPU-minutes."]}}